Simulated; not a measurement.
{"formula": "MgZn2O3", "space_group": "Cc", "property": "surface energy and band edges", "of": {"face": "(1 0 1)", "terminations": ["MgZn2O3, with MgZn2O3 at 1.61 Å beneath it as cut", "MgZn2O3, with MgZn2O3 at 1.61 Å beneath it as cut"]}, "method": {"name": "r²SCAN on a slab, with HSE06 for the band edges that are marked so", "program": "dft", "known_error": "In our tests on ten faces, ionisation energies were on average 0.4 eV off in HSE06 and 0.8 in r²SCAN, and up to 1.1 and 1.7 too low (MgO), and seven faces' affinities 0.3 and 0.4 eV off on average, and up to 0.9 and 1.2; the surface energy is untested."}, "notes": ["The cut breaks 9.1 Zn–O (1.97 to 1.98 Å) and 4.5 Mg–O (1.96 to 1.97 Å) bonds per nm², for the two new faces together.", "The slab's two sides end in the same planes, but their atoms may lie differently, so its energy and stress are their means, and any pair of numbers has one for each.", "The slab is bare and stoichiometric. A learned potential (PET-OMat) chose its cut and starting positions, from which r²SCAN relaxed it, with its middle held. A reconstruction may have been missed.", "The remaining notes are on the crystal's structure and ground state.", "The gap of an oxide of Zn, Cd, In or tetravalent Sn in r²SCAN is often half the real one."], "structure": {"cell": {"a": 5.576, "b": 9.65, "c": 5.587, "beta": 109.62}, "sites": [["Mg", "4a", 0, 0.0844, 0], ["Zn", "4a", 0.0005, 0.2495, 0.5022], ["Zn", "4a", 0.0031, 0.4174, 0.0023], ["O", "4a", 0.3742, 0.0837, 0.1265], ["O", "4a", 0.377, 0.25, 0.6264], ["O", "4a", 0.3783, 0.4184, 0.1275]], "relaxed_in": "r²SCAN", "starting_structure": "a calculated one from the Alexandria database", "slab": {"atoms": 132, "thickness_A": 17.7, "surface_cell": {"a": 9.12, "b": 9.65, "gamma": 90.0}}}, "values": {"mean_surface_energy_J_per_m2": 1.28, "ionisation_energy_eV": [6.02, 5.97], "electron_affinity_eV": [3.98, 3.94], "ionisation_energy_hse06_eV": [6.84, 6.79], "electron_affinity_hse06_eV": [3.58, 3.53], "mean_tensile_surface_stress_averaged_over_directions_N_per_m": -0.8, "outer_atoms_move_out_from_slab_middle_A": [{"O": -0.02, "Zn": -0.25, "Mg": -0.11}, {"O": -0.02, "Zn": -0.24, "Mg": -0.11}]}, "ground_state": {"method": "r²SCAN", "program": "dft", "energy_above_hull_meV_per_atom": 47, "magnetic_order": "none"}, "run_times": {"this_property": ["The learned potential PET-OMat, first guess at the structure, which DFT may not use (12 atoms): 6 s on 4 vCPUs (AMD EPYC).", "The learned potential PET-OMat, screening and relaxations of candidate slabs, 3 runs (at most 128 atoms): from 43 s (1 face) to 6.1 min (15 faces) on 16 vCPUs, summing to 8.0 min.", "r²SCAN single point, 12 runs (cell with vacuum): from 14 s (36 atoms, 16 k-points) to 1.9 min (132 atoms, 9 k-points) on 16 vCPUs, summing to 9.3 min.", "r²SCAN single point, 6 runs: from 15 s (12 atoms, 80 k-points) to 48 s (36 atoms, 16 k-points, cell with vacuum) on 4 vCPUs, summing to 2.7 min.", "r²SCAN relaxation in a fixed cell, 8 runs (cell with vacuum, 4 steps): from 13 s (36 atoms, 9 k-points) to 59 s (132 atoms, 4 k-points) on 16 vCPUs (AMD EPYC), summing to 3.9 min.", "r²SCAN single point with band energies, 4 runs (cell with vacuum): from 58 s (60 atoms, 16 k-points, bands at 38 k-points) to 2.1 min (132 atoms, 9 k-points, bands at 14 k-points) on 16 vCPUs (AMD EPYC), summing to 6.1 min.", "r²SCAN single point with band energies, 2 runs (12 atoms, bands at 1 k-point): 11 s (4×4×4 k-mesh) and 11 s (60 k-points) on 4 vCPUs (AMD EPYC).", "HSE06 single point (12 atoms, 4×4×4 k-mesh): 10 s on 16 vCPUs (AMD EPYC).", "HSE06 single point, 4 runs (cell with vacuum): from 40 s (36 atoms, 9 k-points) to 2.5 min (84 atoms, 4 k-points) on 16 vCPUs, summing to 6.0 min.", "Together these used 9.1 vCPU-hours.", "These runs were for 4 cuts of its faces together."]}}